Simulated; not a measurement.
{"formula": "C13H12MnN8", "space_group": "P-1", "property": "orbital make-up of the electronic states", "method": {"name": "r²SCAN+rVV10, with Löwdin's projections of the states", "program": "our DFT code", "known_error": "In our tests on 61 crystals, our DFT code and VASP agreed within 0.05 eV on a centre and 1 point on a share nine times in ten, but another choice of orbitals often changes a share by 10 to 60% of itself, and typically moves a centre by 0.1 eV, or by 0.3 for an early metal's d and 0.7 for a metal's p."}, "notes": ["Our DFT code projects the states on free atoms' orbitals, made orthogonal by Löwdin's method, and our own script averages over energy, so counts and shares are approximate.", "A shell's centre is the mean energy of the middle 80% of its filled states, over all its element's atoms, and its marks are the means around their 10% and 90% points. Its count includes its share of the bonds, so a formally empty shell has one too.", "Energies are from the valence-band top, and states are counted down to −12 eV. A shell may have gaps between its marks, so its centre is a mean and needn't be a level. Weight in a distant band can pull a mark far out, and the centre too.", "The shares of the highest filled and the lowest empty state are means over any states that are degenerate with them. Those within 0.3 eV can differ, since a flatter band nearby can outweigh that state.", "The rest of the states lies in shells that aren't named, such as most elements' outer s, or in no orbital, as between the atoms. Most metals' empty p shells aren't projected on, so their neighbours' counts and shares take in part of that weight.", "The remaining notes are on the crystal's structure and ground state.", "r²SCAN makes azides too stable beside N₂. So an azide can seem stable though the real one would release energy by giving off N₂.", "Without a U, the gap in r²SCAN+rVV10 of a compound with moments on an open d shell can be several times too narrow.", "r²SCAN+rVV10 can choose the wrong magnetic order, or give one to a crystal that really has none."], "caution": "Some of these results are doubtful; see the notes after them.", "values": {"filled_shells": {"Mn 3d": {"electrons_per_atom": 5.2, "centre_eV": -2.15, "lower_mark_eV": -5.0, "upper_mark_eV": -0.3}, "C 2p": {"electrons_per_atom": 2.7, "centre_eV": -5.98, "lower_mark_eV": -9.9, "upper_mark_eV": -2.5}, "N 2p": {"electrons_per_atom": 3.3, "centre_eV": -5.58, "lower_mark_eV": -8.7, "upper_mark_eV": -1.5}, "H 1s": {"electrons_per_atom": 0.7, "centre_eV": -6.7, "lower_mark_eV": -10.2, "upper_mark_eV": -4.2}}, "shares_within_0.3_eV_of_the_valence_band_top_percent": {"N 2p": 47, "Mn 3d": 45, "C 2p": 2, "H 1s": 1, "the rest": 5}, "shares_within_0.3_eV_of_the_conduction_band_bottom_percent": {"C 2p": 64, "N 2p": 31, "Mn 3d": 2, "the rest": 3}, "shares_of_the_highest_filled_state_percent": {"N 2p": 54, "Mn 3d": 40, "C 2p": 1, "the rest": 4}, "shares_of_the_lowest_empty_state_percent": {"C 2p": 63, "N 2p": 31, "Mn 3d": 2, "the rest": 3}}, "structure": {"cell": {"a": 7.169, "b": 9.888, "c": 10.037, "alpha": 99.16, "beta": 89.65, "gamma": 104.86}, "sites": [["Mn", "2i", 0.2184, 0.1215, 0.4778], ["C", "2i", -0.0653, 0.6551, 0.8633], ["C", "2i", 0.045, 0.2454, 0.2247], ["C", "2i", 0.0705, 0.8921, 0.8145], ["C", "2i", 0.0325, 0.6953, 0.9879], ["C", "2i", 0.1758, 0.4064, 0.4157], ["C", "2i", 0.175, 0.9309, 0.9373], ["C", "2i", 0.153, 0.8313, 0.0242], ["C", "2i", 0.2683, 0.4452, 0.5494], ["C", "2i", 0.3071, 0.0766, 0.9748], ["C", "2i", 0.2979, 0.5832, 0.6184], ["C", "2i", 0.3965, 0.374, 0.7274], ["C", "2i", 0.3758, 0.615, 0.7493], ["C", "2i", 0.4251, 0.5084, 0.8044], ["N", "2i", 0.0525, 0.8984, 0.4145], ["N", "2i", 0.1117, 0.8004, 0.3633], ["N", "2i", 0.136, 0.2774, 0.354], ["N", "2i", 0.1671, 0.705, 0.3138], ["N", "2i", 0.3187, 0.3421, 0.6026], ["N", "2i", 0.3791, 0.063, 0.6303], ["N", "2i", 0.4271, 0.0862, 0.33], ["N", "2i", 0.4755, 0.9881, 0.6481], ["H", "2i", 0.1581, 0.451, 0.1647], ["H", "2i", 0.0813, 0.9684, 0.7465], ["H", "2i", 0.0144, 0.6213, 0.0589], ["H", "2i", 0.1385, 0.4911, 0.3728], ["H", "2i", 0.2395, 0.1568, 0.9495], ["H", "2i", 0.2276, 0.8614, 0.1223], ["H", "2i", 0.2601, 0.663, 0.5693], ["H", "2i", 0.3454, 0.0993, 0.0825], ["H", "2i", 0.4404, 0.0856, 0.9193], ["H", "2i", 0.5118, 0.4706, 0.0943], ["H", "2i", 0.4369, 0.2885, 0.7655], ["H", "2i", 0.3983, 0.7211, 0.8056]], "relaxed_in": "r²SCAN+rVV10", "starting_structure": "a measured one from the Crystallography Open Database"}, "ground_state": {"method": "r²SCAN+rVV10", "program": "our DFT code", "energy_above_hull_meV_per_atom": 265, "magnetic_order": "antiferromagnetic"}, "notes_on_the_results": {"notes": ["What a shell has below the lowest energy that is counted, as in the 2s bands of N, O and F, is left out, so its count can be short. That limit may run through a band here, so the marks and centres of H 1s may depend on it.", "The remaining notes are on the crystal's structure and ground state.", "The crystal's relaxation moved far from the starting structure.", "Its volume ends 8% smaller than in the measured structure from which it began. The calculation leaves out thermal and zero-point expansion."]}, "run_times": {"this_property": ["Our DFT code, r²SCAN+rVV10 single point with density of states (136 atoms, 3×3×3 k-mesh, 180-point k-mesh for the density of states, spin-polarised): 30 min on 16 vCPUs (AMD EPYC)."]}}